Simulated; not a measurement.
{"formula": "YCr2C2", "space_group": "Fddd", "property": "plasma frequency and Fermi velocity", "method": {"name": "r²SCAN", "program": "The DFT code and BoltzTraP2 26.3.1", "known_error": "In our tests on 28 metals, its plasma frequencies missed the measured ones by 13% in the median and were mostly too high, most of all in the magnets Fe and FeSn, at 1.7 and 2.6 times the measured."}, "notes": ["BoltzTraP2 interpolated the bands from 729 irreducible k-points. The sums over the Fermi surface are at 300 K, without spin–orbit coupling. The plasma frequency is Drude's, unscreened. All electrons are taken to have one mean free path λ, which isn't calculated. Correlations that make electrons heavier are left out.", "These are the figures of the magnetic order that is given, and can change much with that order.", "The remaining notes are on the crystal's structure and ground state.", "r²SCAN puts the magnetic metals Cr, Fe and Co too low in energy beside many of their compounds, so one that has been made can seem unstable, most of all where that element is among its competing phases.", "r²SCAN can give a metal moments that are too large, or that the real one lacks, and can choose the wrong order."], "values": {"plasma_frequency_eV": 1.98, "rms_fermi_velocity_1e5_m_per_s": 2.29, "resistivity_times_mean_free_path_1e-16_ohm_m2": 31.0, "lowest_plasma_frequency_eV": 1.68, "highest_plasma_frequency_eV": 2.29, "resistivity_times_mean_free_path_along_best_axis_1e-16_ohm_m2": 24.6, "resistivity_times_mean_free_path_along_worst_axis_1e-16_ohm_m2": 45.2}, "structure": {"origin_choice": 2, "cell": {"a": 6.462, "b": 8.605, "c": 8.746}, "sites": [["Y", "8a", 0.125, 0.125, 0.125], ["Cr", "16g", 0.125, 0.125, 0.4919], ["C", "16f", 0.125, 0.4194, 0.125]], "relaxed_in": "r²SCAN", "starting_structure": "a guess, made by putting other elements into a structure that a learned potential had relaxed, and scaling its cell"}, "ground_state": {"method": "r²SCAN", "program": "dft", "energy_above_hull_meV_per_atom": 48, "magnetic_order": "antiferromagnetic"}, "notes_on_the_results": {"notes": ["The plasma frequency is 2.29 eV along b, 1.91 along a and 1.68 along c, with a root mean square of 1.98. On their own k-mesh, these sums have 0.35 states per eV and atom at the Fermi level.", "The resistivity times λ is 24.6 × 10⁻¹⁶ Ω m² along b, 29.5 along a and 45.2 along c, with a harmonic mean of 31.0."]}, "run_times": {"this_property": ["r²SCAN single point with band energies, 5 runs (10 atoms, 9×9×9 k-mesh, spin-polarised): from 21 s (bands at 112 k-points) to 46 s (bands at 320 k-points) on 16 vCPUs (AMD EPYC), summing to 3.0 min.", "BoltzTraP2, band interpolation and Boltzmann transport, 3 runs (10 atoms): from 4 s (10 bands, 280 irreducible k-points) to 7 s (8 bands, 729 irreducible k-points) on 4 vCPUs (AMD EPYC), summing to 16 s.", "Together these used 49 vCPU-minutes."]}}